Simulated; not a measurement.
{"formula": "NbS2ICl", "space_group": "P-1", "property": "refractive index and optical absorption", "method": {"name": "r²SCAN+rVV10 by independent particles, moved to HSE06's gap, without excitons, local fields, phonons or spin–orbit coupling", "program": "dft", "known_error": "In our tests on 54 crystals with direct gaps over 1.2 eV, it missed the refractive index measured below the gap by 3% on average, while Abbe numbers were about a quarter too high, and absorption near the edge was often only half the measured."}, "notes": ["Local fields would lower the index and the absorption most for light polarised perpendicular to its layers. In our tests on four layered semiconductors, that index less the one within the layers was 0.2 to 0.6 too high, so a large birefringence may be half the real one, and a small one many times too small or of the wrong sign. If p, d or f levels of I form a band edge, spin–orbit coupling mixes them, which can brighten a weak or forbidden transition, though not one that parity forbids, and can shrink the spread between polarisations.", "The onsets share the error of HSE06's gap. We have no test on such crystals, and in our tests on other compounds of early transition metals HSE06 was usually wider than the measured gap, mostly an edge of absorption, by 0.4 to 1.0 eV.", "Coordinates of k are in the reciprocal axes of the conventional cell.", "The remaining notes are on the crystal's structure and ground state.", "The gap in r²SCAN+rVV10 is typically 20 to 30% too narrow, by our tests."], "structure": {"cell": {"a": 6.456, "b": 6.808, "c": 7.129, "alpha": 87.34, "beta": 68.91, "gamma": 60.71}, "sites": [["Nb", "2i", 0.1377, 0.1127, 0.4998], ["S", "2i", 0.1203, 0.9735, 0.1912], ["S", "2i", 0.2093, 0.7487, 0.6296], ["I", "2i", 0.2394, 0.4377, 0.2389], ["Cl", "2i", 0.3791, 0.1404, 0.7154]], "relaxed_in": "r²SCAN+rVV10", "starting_structure": "a calculated one, made by putting other elements into a structure from the Materials Project or the Crystallography Open Database and relaxing it with the learned potential PET-OMat"}, "values": {"refractive_index_at_long_wavelengths": 2.51, "electronic_permittivity": 6.3, "refractive_index_at_589_nm": 2.69, "refractive_index_at_589_nm_by_polarisation": {"at 11° from c": 2.53, "at 39° from a": 2.7, "at 9° from b": 2.85}, "birefringence_at_long_wavelengths": 0.232, "birefringence_at_589_nm": 0.325, "abbe_number": null, "onset_of_direct_absorption_at_1_per_μm_eV": 2.62, "onset_above_band_gap_eV": 0.31, "onset_of_direct_absorption_at_10_per_μm_eV": 3.36, "direct_absorption_at_589_nm_per_μm": 0, "efficiency_of_an_ideal_solar_cell_0.5_μm_thick_by_direct_absorption_percent": 9.2}, "ground_state": {"method": "r²SCAN+rVV10", "program": "dft", "energy_above_hull_meV_per_atom": 6, "magnetic_order": "none"}, "notes_on_the_results": {"notes": ["Every transition is moved up by 0.72 eV, which makes the least direct gap 2.48 eV, as in HSE06. The band gap in HSE06 is 2.31 eV, and without phonons nothing is absorbed between the two.", "The transition across r²SCAN+rVV10's least direct gap, at a point near k = (0.39, 0.44, −0.16), is weak: its Kane energy 2|p|²/m is 0.04 eV, as a mean over polarisations. The first transition at that point whose mean Kane energy is 1 eV or more lies 2.46 eV higher.", "Some polarisation reaches 1 per μm at 2.50 eV, and at 2.91 eV all of them do, a spread of 0.41 eV. The first polarisation lies at 51° from b and the last at 28° from c, 60° apart.", "Up to 9 eV, the mean ε₂, smoothed by 0.1 eV, has peaks of 7.9 at 3.8 eV and 8.8 at 5.6 eV.", "The mean index rises by 0.1971 from 656 to 486 nm, for an Abbe number of 8.6, which doesn't count, since the crystal absorbs at or near those wavelengths.", "Sunlight (AM1.5G) offers 8.8 mA/cm² above the band gap of 2.31 eV, of which a film 500 nm thick on a mirror, with no reflection at its front, absorbs 5.0 by direct transitions. With only the radiative loss of a perfect absorber with that gap, a film's efficiency would be 9.2%."]}, "run_times": {"this_property": ["HSE06 single point with band energies (10 atoms, 48 k-points, bands at 7 k-points): 32 s on 16 vCPUs (AMD EPYC).", "r²SCAN+rVV10 single point with independent-particle optics (10 atoms, 80 k-points, 106 bands, k·p interpolation between the k-points): 64 s on 4 vCPUs (AMD EPYC).", "r²SCAN+rVV10 single point with independent-particle optics (10 atoms, 80 k-points, 1 k-point for the optics, 28 empty bands): 13 s on 16 vCPUs (AMD EPYC).", "Together these used 16 vCPU-minutes."]}}